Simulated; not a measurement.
{"series": "Ru adatoms on α-cristobalite SiO₂(101), with different endings", "what_changes": "the surface's ending", "about": "These values are gathered from the members' own records, and the series may have further members that aren't given here. A pair of members is compared in the methods that have both. The methods disagree on it if two put it in opposite orders, each by more than any stated margin, and it's otherwise too close to tell if one is within that margin. Signs are counted likewise. A percentage is null where the mean size is within the margin. Agreement between methods doesn't show that they're right.", "quantities": [{"quantity": "adsorption energy, in eV", "methods_and_checks": ["Plane-wave PAW in the DFT code. Sites and paths were searched on a learned potential that was corrected to each member's first method, and were converged in every semilocal one, while any hybrid's values are single points. An adsorption energy is from the clean slab and the free atom, and is negative where the atom binds. Against 26 measured adsorption energies of metal atoms, nearly all on metals, r²SCAN+rVV10's median error is 26% (0.53 eV; always guessing the measured median gives 15%), and it binds too strongly in 21. That misses our mark of 10%."], "members": [{"member": "α-cristobalite SiO₂(101) with 4.9 Si–CH₃ per nm²", "note": "Its own record lists a doubt, and the adatom is only metastable on the surface. A rearranged structure has an adsorption energy of -2.13 eV in r²SCAN+rVV10. Its lowest site has opened a bond of the surface's caps.", "r²SCAN+rVV10": -1.991, "HSE06+D3(BJ)": -1.539}, {"member": "α-cristobalite SiO₂(101) with 4.9 single silanols per nm²", "note": "Its own record lists a doubt, and the adatom is only metastable on the surface. A rearranged structure has an adsorption energy of -2.98 eV in r²SCAN+rVV10. Its lowest site has opened a bond of the surface's caps.", "r²SCAN+rVV10": -2.166, "rev-vdW-DF2": -2.232, "PBEsol": -2.528, "HSE06+D3(BJ)": -1.885}], "agreement": {"margin": 0.02, "all methods": {"on_each_member's_sign": {"agree": 2, "disagree": 0}, "on_each_pair's_order": {"agree": 1, "disagree": 0}}, "HSE06+D3(BJ) against r²SCAN+rVV10": {"on_each_member's_sign": {"agree": 2, "disagree": 0}, "on_each_pair's_order": {"agree": 1, "disagree": 0}, "mean_difference": 0.367, "mean_absolute_difference_as_percent_of_the_mean_size": 17.6, "mean_absolute_difference_in_changes_between_members_as_percent_of_their_mean_size": 97.7}}}]}